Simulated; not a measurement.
{"formula": "Na5MoO4N", "space_group": "Cmcm", "property": "effective masses", "method": {"name": "r²SCAN without spin–orbit coupling or phonons, as the bare bands' conductivity masses, averaged over each edge's carriers at 300 K", "program": "The DFT code and BoltzTraP2 26.3.1"}, "notes": ["A carrier's mass is the harmonic mean over directions.", "The distance to the next band is the least at one k-point, among the states within 0.1 eV of the edge.", "A density-of-states mass gives the effective density of states at 300 K, and can lie under the conductivity mass where a band isn't parabolic.", "Coordinates of k are in the reciprocal axes of the conventional cell.", "The remaining notes are on the crystal's structure and ground state.", "The gap in r²SCAN is typically 20 to 30% too narrow, by our tests."], "caution": "Some of these results are doubtful; see the notes after them.", "values": {"electron_mass_mₑ": 3.4, "electron_masses_by_direction_mₑ": {"along c": 2.1, "along a": 3.0, "along b": 18}, "electron_density_of_states_mass_mₑ": 3.9, "effective_density_of_conduction_states_at_300_K_per_cm3": 2e+20, "conduction_bottom_at": "zone-boundary point k = (1, 0, 0)", "distance_to_the_next_conduction_band_eV": 0.11, "hole_mass_mₑ": 14, "hole_masses_by_direction_mₑ": {"along a": 10, "along c": 11, "along b": 37}, "hole_density_of_states_mass_mₑ": 11, "effective_density_of_valence_states_at_300_K_per_cm3": 8.8e+20, "valence_top_at": "Γ", "distance_to_the_next_valence_band_eV": 0.0}, "structure": {"cell": {"a": 9.766, "b": 5.772, "c": 10.647}, "sites": [["Na", "4a", 0, 0, 0], ["Na", "8e", 0.3095, 0, 0], ["Na", "8g", 0.1883, 0.142, 0.25], ["Mo", "4c", 0, 0.7082, 0.25], ["O", "16h", 0.1376, 0.1958, 0.6274], ["N", "4c", 0, 0.4069, 0.25]], "relaxed_in": "r²SCAN", "starting_structure": "a calculated one from the Materials Project"}, "ground_state": {"method": "r²SCAN", "program": "dft", "energy_above_hull_meV_per_atom": 0, "magnetic_order": "none"}, "notes_on_the_results": {"notes": ["HSE06 puts the valence top near k = (0, 0.5, 0), so the holes' masses may differ from these."], "on_the_method": {"known_error": "We have no test on bands as narrow as its electrons' and holes', whose masses depend strongly on the functional, and whose real carriers often hop as small polarons."}}, "run_times": {"this_property": ["r²SCAN single point with band energies, 5 runs (22 atoms, 32 k-points): from 6 s (bands at 40 k-points) to 22 s (bands at 320 k-points) on 16 vCPUs (AMD EPYC), summing to 81 s.", "BoltzTraP2, band interpolation and Boltzmann transport (22 atoms, 8 bands, 347 irreducible k-points): 5 s on 4 vCPUs (Intel Xeon).", "Together these used 22 vCPU-minutes."]}}